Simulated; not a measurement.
{"property": "adsorption energy", "adsorbate": "F2", "adsorbate_name": "fluorine", "adsorbate_formula": "F2", "surface": "θ-TaN(0001), with a full layer of NH in the places of the next N", "series": ["Adsorption of fluorinating gases on θ-TaN(0001), with a full layer of NH in the places of the next N, changing the gas", "Adsorption of F2 on NHx-ended nitrides, changing the nitride"], "definition": "The energy of the slab with one adsorbate, less those of the relaxed clean slab and the free adsorbate, so that a negative one means binding. It has no zero-point, thermal or spin–orbit term.", "method": "Plane-wave PAW DFT, with a dipole correction and Gaussian smearing of 0.2 eV, extrapolated to none. r²SCAN+rVV10 relaxed the slabs at a cutoff of 570 eV with a shifted 2×2 mesh, and their energies are single points with a shifted 3×3 mesh. rev-vdW-DF2, vdW-DF2 and RPBE each relaxed the lowest structure and its references again, with no search of its own (so a looser form may be lower in it) and with the slab scaled to its own lattice, at 510 eV (570 for vdW-DF2). The free adsorbate is in a box, at Γ with 0.01 eV of smearing. The DFT code's cutoffs are the middle of a smooth edge, and its single points have its search for lower electronic states. The slab's runs have no spin.", "slab": "The slab was cut from the bulk crystal, with 7 atomic layers, and Ta outermost on both sides. The lowest 3 are held at the bulk's places. Its cell has 48 Ta, 48 N and 12 H, and one adsorbate on one side, which is 1.12 per nm².", "search": "The learned potential PET-MAD with D3 and another learned potential proposed poses from 208 starts and 24 further moves. DFT took a few steps in 7 trials, and went on to relax 3. The search was for the whole molecule, and didn't look for its reactions, whose products may lie much lower. Starts were put in contact, so a barrier may lie between the gas and a structure here.", "known_errors": "This sort of face wasn't checked against measurements. On others r²SCAN+rVV10 mostly bound small adsorbates too strongly, with mean errors of 23% for atoms, radicals and CO on bare metals, 31% for other molecules there and 41% on bare conducting compounds. Against the RPA on its own structures, on Cu, Ru, Mo and TiN, r²SCAN+rVV10 bound molecules more strongly by 0.42 eV on average (44%, in 38 cases), and atoms and radicals by 0.45 eV (12%, in 17). rev-vdW-DF2 did so by 21% and 13%. In 70 random cases, two searches that were at least as thorough as this one differed by over 0.05 eV in five (by up to 1.2 eV, or about 50%), and in a sixth only one of them found a minimum with the molecule whole. So a lower structure is missed in a few per cent or more. In 25 cases, 1.3 to 2 times the area moved the energy by 0.02 eV on average (1%), and 0.19 at most. On ten metallic faces two more held layers moved CO's and O's energies by 0.06 eV on average (2%), and by 0.13 at most.", "notes": ["θ-TaN has the structure of WC, and isn't the usual hexagonal phase, ε. Barrier films are mostly cubic or amorphous. The full, ordered layer is an idealised ending."], "outcome": "No start stayed whole when DFT relaxed it, even one that began with no bond to the surface, so there is no value for the whole adsorbate. The rest is for the lowest product of those starts or of the same at other sites, which needn't be the lowest that there is.", "energy_of_that_product_eV": {"r²SCAN+rVV10": -7.49, "rev-vdW-DF2": -6.65, "vdW-DF2": -7.98, "RPBE": -6.61}, "agreement": "The 4 functionals agree on the sign. They span 1.37 eV, or 18% of r²SCAN+rVV10's value.", "in_r²SCAN+rVV10": {"geometry": {"about": "A bond here is a distance within 0.4 Å of the sum of two covalent radii, or 0.3 Å with H.", "binding": "It is split into 2 × F (bonded to the surface's Ta). Within the adsorbate 1 F–F bond opened. Within the slab 3 Ta–N bonds opened.", "bonds_to_the_surface": {"adsorbate F to surface Ta (which had 6 N among its neighbours)": {"ang": [1.92, 1.92], "bond_index_ICOBI": [0.71, 0.71]}}, "height_of_its_lowest_F_over_the_outermost_N_ang": 2.48, "largest_move_in_the_slab_but_for_H_ang": {"Ta": 2.28}, "shortest_distance_to_its_periodic_images_ang": 8.08}, "rVV10's_term_within_the_whole_eV": 0.1, "bader_charges_e": {"net_on_the_adsorbate's_atoms": -1.42, "at_its_closest_bonds_before_and_after": {"adsorbate F": [0.0, -0.71], "surface Ta (which had 6 N among its neighbours)": [1.88, 2.83]}}, "dipole_of_the_free_adsorbate_debye": 0.0, "work_function_clean_and_covered_eV": [2.97, 3.75], "d_band_centre_of_the_clean_site_from_the_fermi_level_eV": {"Ta": 2.13}, "other_relaxed_structures": [{"binding": "It is split into 2 × HF (with H from the slab, with no bond to the surface). Within the adsorbate 1 F–F bond opened. Within the slab 2 N–H bonds opened.", "energy_from_the_same_zero_eV": -4.98}], "structure": {"about": "In Å, from the slab's nearest atom, with z along the outward normal.", "cell_ang": [[10.15, 0.0, 0.0], [-5.075, 8.79, 0.0], [0.0, 0.0, 28.0]], "adsorbate": ["F 1.13 -0.53 1.46", "F -1.02 0.72 1.46"], "nearest_atoms_of_the_slab": ["Ta 0.00 0.00 0.00", "H 1.15 -2.20 -0.14", "H -2.48 -0.11 -0.14", "H -1.67 2.65 -0.08", "H 3.13 -0.12 -0.08", "N 0.76 -1.64 -0.90", "N -1.80 -0.16 -0.90", "N 0.88 1.51 -0.82", "H 1.23 2.13 -0.09", "N -1.70 2.72 -1.09", "N 3.21 -0.11 -1.09", "H -4.26 1.42 -0.06", "H 3.36 -2.98 -0.06", "N 0.83 1.43 -3.76", "N -1.85 -0.12 -3.77", "N 0.83 -1.67 -3.77"]}}, "as_the_other_functionals_relaxed_it": {"rev-vdW-DF2": {"lattice_longer_by_percent": 0.3, "bond_from_its_F_to_Ta_ang": 1.94}, "vdW-DF2": {"lattice_longer_by_percent": 2.7, "bond_from_its_F_to_Ta_ang": 1.96}, "RPBE": {"lattice_longer_by_percent": 1.2, "bond_from_its_F_to_Ta_ang": 1.95}}, "orbital_levels_from_the_vacuum_eV": {"about": "An empty level within 1.2 eV of the vacuum is left out.", "r²SCAN+rVV10": {"free_adsorbate": {"highest_filled": -9.88, "lowest_empty": -5.14}}}, "runs_below": "They are those on the slab with its adsorbate, and any that ran out of memory. The references' had like inputs, and are left out with their warnings. The first steps were stopped after six on purpose, which the DFT code can call a failure.", "run_times": ["relaxations with a learned potential, and not DFT (110 atoms): 21 s on one shared H100.", "search for poses with the learned potential PET-MAD-S 1.6.0 and D3 (110 atoms): 936 s on 16 vCPUs (AMD EPYC).", "r²SCAN+rVV10 first steps from several poses in the DFT code, 2 runs (110 atoms): 715 to 1,099 s each on 8 vCPUs (AMD EPYC, Intel Xeon).", "r²SCAN+rVV10 relaxation, 2 runs (110 atoms): 351 to 1,770 s each on 8 vCPUs (AMD EPYC, Intel Xeon).", "run in the DFT code that needed more memory, 2 runs: 767 to 1,082 s each on 8 vCPUs (AMD EPYC).", "r²SCAN+rVV10 single point (110 atoms): 598 s on 16 vCPUs (AMD EPYC).", "r²SCAN+rVV10 single point (110 atoms): 718 s on 8 vCPUs (AMD EPYC).", "rev-vdW-DF2 relaxation (110 atoms): 238 s on 8 vCPUs (Intel Xeon).", "rev-vdW-DF2 single point (110 atoms): 237 s on 8 vCPUs (Intel Xeon).", "vdW-DF2 relaxation (110 atoms): 648 s on 8 vCPUs (Intel Xeon).", "vdW-DF2 single point (110 atoms): 377 s on 8 vCPUs (Intel Xeon).", "RPBE relaxation (110 atoms): 237 s on 8 vCPUs (Intel Xeon).", "RPBE single point (110 atoms): 187 s on 8 vCPUs (AMD EPYC)."]}